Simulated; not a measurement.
{"formula": "GeAs4Se7", "space_group": "P-3m1", "property": "spin–orbit splittings at the band edges", "method": {"name": "r²SCAN with spin–orbit coupling", "program": "dft", "known_error": "In our tests on 11 semiconductors with no atom heavier than tellurium, r²SCAN's split-off energies were typically 5% under the measured ones (in Carrier and Wei, arXiv:cond-mat/0403409), while its gaps are usually too narrow, and its spin splittings have had only one test against measurement (Sakano et al., arXiv:1205.3005)."}, "notes": ["The bands, and so the gap, were made self-consistent with spin–orbit coupling, with no atom moved.", "The crystal has an inversion, which with time reversal keeps every level twofold, so no band's spins are split.", "Coordinates of k are in the reciprocal axes of the conventional cell."], "caution": "The crystal's structure or ground state is in some doubt; see the notes after the results.", "values": {"r²SCAN_gap_without_the_coupling_eV": 0.54, "r²SCAN_gap_with_the_coupling_eV": 0.49, "valence_top_at": "near k = (0.25, 0, 0.09)", "conduction_bottom_at": "A", "valence_spin_splitting_meV": 0, "valence_spin_splitting_coefficient_α_eV_Å": 0, "conduction_spin_splitting_meV": 0, "conduction_spin_splitting_coefficient_α_eV_Å": 0}, "structure": {"cell": {"a": 3.799, "c": 21.96}, "sites": [["Ge", "1a", 0, 0, 0], ["As", "2d", "1/3", "2/3", 0.1562], ["As", "2d", "1/3", "2/3", 0.4207], ["Se", "1b", 0, 0, 0.5], ["Se", "2c", 0, 0, 0.2211], ["Se", "2d", "1/3", "2/3", 0.6451], ["Se", "2d", "1/3", "2/3", 0.9245]], "relaxed_in": "r²SCAN+rVV10", "starting_structure": "a calculated one from the Alexandria database"}, "ground_state": {"method": "r²SCAN+rVV10", "program": "dft", "energy_above_hull_meV_per_atom": 59, "magnetic_order": "none"}, "notes_on_the_results": {"notes": ["Without the coupling, neither edge is a threefold level that lies clear of the other bands, so no split-off energy is given.", "The remaining notes are on the crystal's structure and ground state.", "At its size, the gap in r²SCAN+rVV10 is typically 20 to 40% too narrow, by our tests, and can be under half the real one."]}, "run_times": {"this_property": ["r²SCAN single point, 2 runs (12 atoms): 7 s (36 k-points) and 9 s (200 k-points) on 4 vCPUs (AMD EPYC).", "r²SCAN single point with band energies (12 atoms, 144 k-points, bands at 60 k-points): 15 s on 16 vCPUs (AMD EPYC).", "r²SCAN single point with band energies (12 atoms, 144 k-points, bands at 15 k-points): 10 s on 4 vCPUs (AMD EPYC).", "r²SCAN+SOC single point with band energies (12 atoms, 98 k-points, with a search for the band edges): 4.7 min on 16 vCPUs (AMD EPYC).", "Together these used 81 vCPU-minutes."]}}